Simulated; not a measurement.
{"formula": "CaRh5P2", "space_group": "Immm", "property": "relaxed structure and formation energy", "method": {"name": "r²SCAN", "program": "dft", "known_error": "On compounds other than oxides and halides in our tests, it missed measured formation enthalpies by 0.06 eV per atom and volumes by 1.6% on average. Its competing phases and elements may have used any of our builds. Put on one zero, their energies agreed within 0.13 meV per atom in nine of ten, but about one magnetic run in fifty ended in another state."}, "notes": ["A learned potential took the relaxation's first steps, and DFT finished it. No distortion of lower symmetry was looked for, except any that an order of spins or orbitals brings, so the crystal may be unstable against one.", "The hull is built from a list of measured and predicted phases of these elements, in the same method. Most of those were relaxed by a learned potential and then loosely by DFT, which in a few left the potential's cell as it was.", "In our tests the cohesive energies of 22 transition metals missed by 0.4 eV per atom on average, and a compound carries its elements' errors in proportion.", "The states at the Fermi level are averaged over about 0.1 eV.", "A label such as Rh1 counts that element's sites, in the structure's order.", "The formation energy is relative to fcc Ca, fcc Rh and black P (measured enthalpies usually start from red P or else from white P, which lies higher).", "Our list of phases has no other structure of this formula, so none was compared."], "values": {"formation_energy_eV_per_atom": -0.793, "energy_above_hull_meV_per_atom": 7, "cohesive_energy_eV_per_atom": 5.3, "band_gap_eV": 0.0, "states_at_fermi_level_per_eV_per_atom": 0.46, "unenhanced_sommerfeld_coefficient_mJ_per_K2_per_mol_of_atoms": 1.09, "density_g_per_cm3": 8.36, "volume_Å3_per_atom": 15.31, "magnetic_order": "none", "dimensions_of_bonding": 3, "is_polar": false, "nearest_neighbours_Å": {"Rh–P": 2.25, "Ca–Rh": 3.13}, "neighbours": {"Ca": "14 Rh (8 at 3.13, 2 at 3.35 and 4 at 3.56 Å) and 4 P at 3.14 Å", "Rh1": "2 P at 2.26 Å (180° apart), 8 Rh at 2.76 Å and 2 Ca at 3.35 Å", "Rh2": "3 P (1 at 2.25 and 2 at 2.49 Å), 6 Rh (1 at 2.69, 4 at 2.76 and 1 at 2.88 Å) and 3 Ca (2 at 3.13 and 1 at 3.56 Å)", "P": "7 Rh (2 at 2.25, 1 at 2.26 and 4 at 2.49 Å) and 2 Ca at 3.14 Å"}, "shortest_distances_of_other_pairs_Å": {"Ca–Ca": 3.87}, "lowest_mixture_of_other_formulas": [{"formula": "Ca5Rh19P12", "space_group": "P-62m", "share_of_atoms": 0.75, "formation_energy_eV_per_atom": -1.03, "structure_is_from": "the Materials Project"}, {"formula": "Rh", "share_of_atoms": 0.188}, {"formula": "CaRh2", "space_group": "P6_3/mmc", "share_of_atoms": 0.062, "formation_energy_eV_per_atom": -0.448, "structure_is_by_analogy": true}], "energy_above_that_mixture_meV_per_atom": 7}, "structure": {"cell": {"a": 3.868, "b": 6.691, "c": 9.463}, "sites": [["Ca", "2a", 0, 0, 0], ["Rh", "2d", 0.5, 0, 0.5], ["Rh", "8l", 0, 0.2008, 0.3481], ["P", "4j", 0.5, 0, 0.2611]], "relaxed_in": "r²SCAN", "before_relaxation": {"source": "a calculated one from the Alexandria database", "space_group": "Immm", "cell": {"a": 3.884, "b": 6.751, "c": 9.579}, "sites": [["Ca", "2a", 0, 0, 0], ["Rh", "2d", 0.5, 0, 0.5], ["Rh", "8l", 0, 0.2017, 0.3482], ["P", "4j", 0.5, 0, 0.2621]]}}, "notes_on_the_results": {"notes": ["Through its 4 P, Ca shares edges with 2 Ca and 4 Rh, and corners with 20 Rh. Through its 2 P, Rh1 shares corners with 4 Ca and 12 Rh (Rh–P–Rh 71 to 117°). Through its 3 P, Rh2 shares edges with 1 Ca and 3 Rh, and corners with 4 Ca and 12 Rh (Rh–P–Rh 71 to 141°).", "The relaxed crystal is itself among the listed phases, one from Alexandria.", "No lower state came from starting with parallel spins."]}, "run_times": {"relaxation_and_ground_state": ["The learned potential PET-MAD, first guess at the structure, which DFT may not use (8 atoms): 12 s on 4 vCPUs (AMD EPYC).", "r²SCAN single point, 5 runs (8 atoms): from 8 s (288 k-points, light settings) to 18 s (864 k-points) on 4 vCPUs (AMD EPYC), summing to 61 s.", "r²SCAN relaxation (8 atoms, 320 k-points, 6 steps): 10 s on 16 vCPUs (AMD EPYC).", "r²SCAN single point with band energies (8 atoms, 360 k-points, bands at 300 k-points): 23 s on 16 vCPUs (AMD EPYC).", "Together these used 14 vCPU-minutes."]}}